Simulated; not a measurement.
{"formula": "TiV7", "space_group": "R-3m", "property": "altermagnetism and spin splitting", "method": {"name": "r²SCAN", "program": "dft", "known_error": "Its classing of a given order agreed with a second analysis for all 137 antiferromagnets in our tests, so it is as sure as the calculated order and structure."}, "notes": ["These values belong to the calculated collinear order, which may well not be the real one, and another order would have others.", "In the calculated order, spins are opposed in all of the V1–V1 pairs at 2.55 Å and in none of the V1–V2 pairs at 2.56 Å. An element's sites are numbered as they come in the structure. The real crystal's pattern can be another.", "The remaining notes are on the crystal's structure and ground state.", "r²SCAN can give a metal moments that are too large, or that the real one lacks, and can choose the wrong order."], "caution": "The crystal's structure or ground state is in some doubt; see the notes after the results.", "structure": {"cell": {"a": 8.591, "c": 10.581}, "sites": [["Ti", "6c", 0, 0, 0.1286], ["V", "6c", 0, 0, 0.3793], ["V", "18h", 0.1634, 0.8366, 0.4565], ["V", "18h", 0.1638, 0.8362, 0.7071]], "relaxed_in": "r²SCAN", "starting_structure": "a calculated one from the Alexandria database"}, "values": {"is_altermagnet": false, "largest_spin_moment_within_a_sphere_μB": 1.06, "best_other_order_less_best_altermagnet_meV_per_magnetic_atom": -16}, "ground_state": {"method": "r²SCAN", "program": "dft", "energy_above_hull_meV_per_atom": 28, "magnetic_order": "antiferromagnetic", "kind_of_order_is_decided_in_this_method": false}, "notes_on_the_results": {"notes": ["It isn't an altermagnet, since an inversion takes one spin's atoms to the other's, which makes the two spins' bands the same at every k-point. Of the orders that were searched, the best altermagnet lies 16 meV per V higher. That compares the best order of each sort on the structure and k-points of the search's rougher runs, and so leaves out what each gains by relaxing.", "The remaining notes are on the crystal's structure and ground state.", "The magnetic order is undecided, since the lowest states are too close to rank with confidence."]}}